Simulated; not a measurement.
{"property": "formation energy and charge levels of a defect in a 2D semiconductor or insulator", "host": "monolayer WSe₂ (2H)", "formula": "WSe2", "defect": "an adatom of Be", "symbol": "Be_ad", "series": ["Adatoms on monolayer WSe₂, with what is put in changing", "Monolayers with Be as an adatom, with the host changing"], "method": "Plane-wave PAW DFT in our DFT code, on a free-standing monolayer that repeats only in its plane, with no symmetry and no vibrations. r²SCAN+rVV10 made 103 rough relaxations in a cell of 48 sites at one k-point, from different sites, remade bonds, random moves and net spins, and from the lowest neutral shapes among 120 relaxations in a learned potential. The search had no starts from the learned potential PET-MAD. In 3,051 other cases its starts gave a neutral form over 0.1 eV (4% of a typical gap) below the other first starts' in 1.0%, and such a form of another defect in 2.4%. That test covered only neutral states. r²SCAN+rVV10 relaxed the lowest few at each charge in the main cell of 108 sites at Γ, and HSE06, which has no dispersion here, relaxed the lowest few of those, and each charge's shape at the next. r²SCAN+rVV10 also tried HSE06's lowest. rev-vdW-DF2 relaxed only r²SCAN+rVV10's lowest, or failing that HSE06's. Each of these three functionals has its own lattice, which is held. Forces were brought under 0.025 eV/Å. The charges from −2 to +2 were tried. The screened hybrid is a single point on HSE06's structure. It is r²SCAN with a share of exact exchange that follows the sheet's calculated screening, from 6% at short range to 100% at long range. Spin–orbit coupling is only in the values that name it, which are single points with any moment along the normal. Each listed charge's lowest state in the main cell was tested by our DFT code's search for lower electronic states. A charged cell is corrected to a lone defect by our own form of the dielectric-slab correction (after Komsa and others, Phys. Rev. X 4, 031044), with r²SCAN+rVV10's static polarisabilities and the far atoms' potentials.", "lab_check_and_known_error": "This kind missed its lab check for levels, sites and ionisation energies, and passed it for the type of doping. The levels were measured by tunnelling in Mo and W dichalcogenides on substrates, while these sheets are free, and are themselves uncertain by 0.1 to 0.35 eV. With spin–orbit shifts added, HSE06's one-electron levels missed 21 measured depths by 0.30 eV on average (14% of the gap, against a mark of 10%), mostly by being shallower, and ordered 87% of clearly different pairs rightly. Its charge transition levels missed 12 by 0.29 eV (15%), the screened hybrid's by 0.27 (14%), and both ordered only 55% rightly. HSE06 had the measured type of doping in 24 of 26 cases, and the site, shape or spin in 10 of 14, some of them measured on thicker crystals, and two hosts' ionisation energies missed by 3% on average. Before doubtful measurements were set aside those were 25 of 29, 10 of 15 and, for three hosts, 6%. No formation energy was checked against a measurement. In r²SCAN+rVV10, and mostly in Mo and W dichalcogenides, a cell about twice as large moved formation energies and levels by 0.02 eV on average (under 1% of the mean energy or gap), though a shallow carrier's can move by 0.2. In that functional VASP repeated 49 formation energies to 0.02 eV on average (0.7% of their mean size), and 99 levels to under 0.01 eV (0.3% of the gap). In 59 cases from across this kind, a search with three times the starts found an HSE06 state that was over 0.1 eV lower (4% of a typical gap) at 10 of 195 charges, by up to 0.85 eV, though at none in a Mo or W dichalcogenide.", "definitions": "A defect counts as named while its guests stay near their sites and no other atom leaves its own by most of a bond. Other defects of the same atoms, such as swaps, weren't searched in full. Charge transition levels are thermodynamic, between the lowest shapes and spins found at each charge, and include the weakly screened energy of charging a sheet in vacuum. Of the band gaps, only the screened hybrid's and G₀W₀'s have that energy too, so a level just beyond another method's edge (a negative depth) can be inside a free sheet's gap. The screened hybrid's depths can be a few tenths of an eV too large, as its gap is mostly wider than G₀W₀'s and lacks spin–orbit coupling. A substrate or a dielectric would narrow the gap, and make donors and acceptors shallower. A carrier spreads over the cell if its mean weight on the outer half of the atoms is over 60% of that on all. A charge that is only such a carrier isn't counted, and a method that doesn't hold a charge has no value for its levels. A defect that is positive at mid-gap acts as a donor, and one that is negative as an acceptor, while a neutral one may still be a deep trap. There two charges are given where a level lies within 0.1 eV, and a neutral defect's spread carrier counts as given up. The screening length is 2π times the in-plane polarisability. One-electron levels are Kohn–Sham eigenvalues above that method's valence band, aligned by the far atoms with no charge correction. They're among the ten bands on either side of the last filled one, less those that spread over the cell. Without spin or spin–orbit coupling each holds two electrons. HSE06's solid reservoirs have r²SCAN+rVV10's cells, which are scaled to its own minimum unless they hold layers, chains or molecules. In a limit that is rich in one of the host's elements, the monolayer sets the other's, and no further compound is considered. A method in which the monolayer is unstable against its elements has no such limits. Heights count from the bent sheet, and nearest atoms are in Å from the defect's middle, with z along the normal. Moments are Hirshfeld's. A small v is a vacancy.", "notes": ["Be_ad(-1) is counted, in r²SCAN+rVV10 and the runs that start from it, with another shape. There: One Be lies 0.13 Å beyond the sheet's outer plane of atoms, bridging two atoms, with 3 Se at 1.97 and 2.33 (×2) Å and 3 W at 2.21 and 3.07 (×2) Å. Of the host's atoms, these have drawn together: W–W from 3.30 to 2.89 Å. Of the host's atoms, these have drawn apart: Se–W from 2.53 to 3.83 Å. The sheet bends by 0.1 Å across the cell.", "In HSE06 the level to the charge -2 lies well inside the conduction band, and isn't listed."], "host_values": {"lattice_constants_Å": {"HSE06": [3.287], "r²SCAN+rVV10": [3.299], "rev-vdW-DF2": [3.304]}, "bonds_in_HSE06_Å": {"W–Se": [2.52]}, "band_gap_eV": {"HSE06": 2.08, "screened hybrid": 2.58, "r²SCAN+rVV10": 1.7, "rev-vdW-DF2": 1.6, "r²SCAN+rVV10 with spin–orbit coupling": 1.41, "G₀W₀ from r²SCAN, on HSE06's structure": 2.35}, "valence_band_from_the_vacuum_eV": {"HSE06": -5.47, "screened hybrid": -5.77, "r²SCAN+rVV10": -5.34, "rev-vdW-DF2": -5.31, "r²SCAN+rVV10 with spin–orbit coupling": -5.09}, "static_screening_length_in_r²SCAN+rVV10_Å": 44.1, "formation_energy_eV_per_formula_unit": {"HSE06": -1.94, "r²SCAN+rVV10": -1.62, "rev-vdW-DF2": -1.48}}, "formation_energy_when_neutral_eV": {"from hcp Be": {"HSE06": 2.96, "r²SCAN+rVV10": 2.97, "rev-vdW-DF2": 2.85}}, "energy_released_as_the_free_neutral_atom_joins_the_sheet_eV": {"HSE06": 0.73, "r²SCAN+rVV10": 0.91, "rev-vdW-DF2": 0.77}, "charge_with_the_Fermi_level_at_mid_gap": {"HSE06": "+1 or 0", "screened hybrid": "+1", "r²SCAN+rVV10": "+1", "rev-vdW-DF2": "+1 or 0"}, "charges_stable_within_the_gap": {"HSE06": [2, 1, 0], "screened hybrid": [2, 1, 0, -1]}, "charge_transition_levels": [{"transition": "(+2/+1)", "from_the_vacuum_eV": {"HSE06": -5.31, "screened hybrid": -5.4, "r²SCAN+rVV10": -5.42, "rev-vdW-DF2": -5.42, "r²SCAN+rVV10 with spin–orbit coupling": -5.41}, "above_the_valence_band_eV": {"HSE06": 0.17, "screened hybrid": 0.37, "r²SCAN+rVV10": -0.08, "rev-vdW-DF2": -0.1, "r²SCAN+rVV10 with spin–orbit coupling": -0.32}, "below_the_conduction_band_eV": {"HSE06": 1.91, "screened hybrid": 2.21, "r²SCAN+rVV10": 1.78, "rev-vdW-DF2": 1.7, "r²SCAN+rVV10 with spin–orbit coupling": 1.73}}, {"transition": "(+1/0)", "from_the_vacuum_eV": {"HSE06": -4.39, "screened hybrid": -4.34, "r²SCAN+rVV10": -4.33, "rev-vdW-DF2": -4.46, "r²SCAN+rVV10 with spin–orbit coupling": -4.32}, "above_the_valence_band_eV": {"HSE06": 1.08, "screened hybrid": 1.43, "r²SCAN+rVV10": 1.02, "rev-vdW-DF2": 0.86, "r²SCAN+rVV10 with spin–orbit coupling": 0.77}, "below_the_conduction_band_eV": {"HSE06": 0.99, "screened hybrid": 1.15, "r²SCAN+rVV10": 0.69, "rev-vdW-DF2": 0.74, "r²SCAN+rVV10 with spin–orbit coupling": 0.65}}, {"transition": "(0/-1)", "caution": "Some of these results are doubtful; see the notes after them.", "from_the_vacuum_eV": {"HSE06": -3.32, "screened hybrid": -3.39, "r²SCAN+rVV10": -3.46, "rev-vdW-DF2": -3.58, "r²SCAN+rVV10 with spin–orbit coupling": -3.47}, "above_the_valence_band_eV": {"HSE06": 2.16, "screened hybrid": 2.38, "r²SCAN+rVV10": 1.88, "rev-vdW-DF2": 1.74, "r²SCAN+rVV10 with spin–orbit coupling": 1.62}, "below_the_conduction_band_eV": {"HSE06": -0.08, "screened hybrid": 0.2, "r²SCAN+rVV10": -0.18, "rev-vdW-DF2": -0.14, "r²SCAN+rVV10 with spin–orbit coupling": -0.21}, "notes_on_the_results": {"caution": ["At the charge -1, r²SCAN+rVV10 has another shape or spin than HSE06, and rev-vdW-DF2 starts from that."]}}], "agreement_of_the_methods": "HSE06, r²SCAN+rVV10 and rev-vdW-DF2 agree on the sign of the formation energy from the elements, and span 0.12 eV, or 4% of the largest. HSE06, screened hybrid, r²SCAN+rVV10 and rev-vdW-DF2 agree on its charge at mid-gap, though a level lies close to there. From the vacuum, the 4 functionals' (+2/+1) levels span 0.11 eV, or 5% of HSE06's gap. From the vacuum, the 4 functionals' (+1/0) levels span 0.13 eV, or 6% of HSE06's gap. From the vacuum, the 4 functionals' (0/-1) levels span 0.26 eV, or 13% of HSE06's gap.", "states": [{"charge": 2, "method": "HSE06", "net_spin_μB": 0, "structure": "One Be lies 1.56 Å from the sheet's middle plane, in a hollow, with 3 Se at 2.08 Å and 3 W at 2.47 Å.", "Bader_charges_e": ["Be +1.46"], "one_electron_levels_in_the_gap_eV": {"HSE06": ["1.65: empty, 52% on W, 35% on Se, 13% on Be", "1.82 (×2): empty, 70% on W, 27% on Se", "1.90 (×2): empty, 57% on W, 42% on Se"], "r²SCAN+rVV10 with spin–orbit coupling": ["0.99 (×2): empty", "1.12 (×2): empty", "1.15 (×2): empty", "1.24 (×2): empty", "1.29 (×2): empty", "1.38 (×2): empty"]}, "charge_correction_eV": 2.99, "nearest_atoms": ["Be 0.00 0.00 1.66", "Se -1.79 1.03 1.87", "Se 0.00 -2.06 1.87", "Se 1.79 1.03 1.87", "W -1.68 -0.97 0.13", "W 0.00 1.94 0.13", "W 1.68 -0.97 0.13", "Se -1.63 0.94 -1.53", "Se 0.00 -1.88 -1.53", "Se 1.63 0.94 -1.53", "Se 0.00 3.85 1.75", "Se -3.34 -1.93 1.75", "Se 3.34 -1.93 1.75"], "next_states_found": [{"higher_by_eV": {"HSE06": 0.26}, "net_spin_μB": 0, "structure": "One Be lies 0.75 Å beyond the sheet's outer plane of atoms, in line with a site of W along the normal, with 3 Se at 2.11 Å and 1 W at 2.43 Å."}]}, {"charge": 1, "method": "HSE06", "net_spin_μB": 1, "structure": "One Be lies 0.83 Å beyond the sheet's outer plane of atoms, in line with a site of W along the normal, with 3 Se at 2.14 Å and 1 W at 2.47 Å.", "largest_moments_μB": ["Be 0.33", "W 0.12", "Se 0.06", "Se 0.06", "Se 0.06"], "Bader_charges_e": ["Be +1.37"], "one_electron_levels_in_the_gap_eV": {"HSE06": ["0.86: up, filled, 37% on W, 34% on Be, 29% on Se", "2.05 (×2): up, empty, 55% on W, 42% on Se", "1.76: down, empty, 50% on W, 33% on Se, 17% on Be"], "r²SCAN+rVV10 with spin–orbit coupling": ["0.49: filled", "1.17: empty", "1.33 (×2): empty", "1.37: empty"]}, "charge_correction_eV": 0.76, "nearest_atoms": ["Be 0.00 0.00 2.54", "Se -1.73 -1.00 1.77", "Se 0.00 1.99 1.77", "Se 1.73 -1.00 1.77", "W 0.00 0.00 0.07"], "next_states_found": [{"higher_by_eV": {"HSE06": 0.31}, "net_spin_μB": 1, "structure": "One Be lies 0.02 Å beyond the sheet's outer plane of atoms, in a hollow, with 3 Se at 2.06 Å and 3 W at 2.52 Å."}]}, {"charge": 0, "method": "HSE06", "net_spin_μB": 0, "structure": "One Be lies 0.21 Å beyond the sheet's outer plane of atoms, in a hollow, with 3 Se at 2.00 and 2.24 (×2) Å and 1 W at 2.22 Å. Of the host's atoms, these have drawn apart: Se–W from 2.52 to 3.64 Å.", "Bader_charges_e": ["Be +1.57"], "one_electron_levels_in_the_gap_eV": {"HSE06": ["0.32: filled, 57% on W, 33% on Se, 10% on Be"], "r²SCAN+rVV10 with spin–orbit coupling": ["0.22 (×2): filled"]}, "nearest_atoms": ["Be 0.00 0.00 1.92", "Se -1.70 -0.98 2.30", "W 0.60 0.35 -0.19", "Se 2.11 -0.69 1.64", "Se 0.46 2.18 1.64", "W -1.25 -2.57 0.19", "W -2.85 0.21 0.19", "Se 0.46 -3.55 1.74", "Se -2.85 2.17 1.74", "Se -1.21 -0.70 -1.51", "W 2.08 -2.60 0.02", "W -1.22 3.10 0.02"], "next_states_found": [{"higher_by_eV": {"HSE06": 0.14}, "net_spin_μB": 0, "structure": "One Be lies 0.77 Å beyond the sheet's outer plane of atoms, in line with a site of W along the normal, with 3 Se at 2.11 Å and 1 W at 2.40 Å."}, {"higher_by_eV": {"HSE06": 0.35}, "net_spin_μB": 2, "structure": "One Be lies 0.73 Å beyond the sheet's outer plane of atoms, in line with a site of W along the normal, with 3 Se at 2.11 (×2) and 2.15 Å and 1 W at 2.43 Å."}]}, {"charge": -1, "method": "HSE06", "net_spin_μB": 1, "structure": "One Be lies 0.16 Å beyond the sheet's outer plane of atoms, in a hollow, with 3 Se at 2.02 and 2.20 (×2) Å and 1 W at 2.21 Å. Of the host's atoms, these have drawn apart: Se–W from 2.52 to 3.67 Å.", "largest_moments_μB": ["W 0.19", "W 0.12", "W 0.12", "W 0.09", "W 0.09", "W 0.05", "W 0.05"], "Bader_charges_e": ["Be +1.56"], "one_electron_levels_in_the_gap_eV": {"HSE06": ["0.46: up, filled, 56% on W, 31% on Se, 13% on Be", "1.44: up, filled, 62% on W, 37% on Se", "0.06: down, filled, 68% on W, 30% on Se", "0.21: down, filled, 69% on W, 31% on Se", "0.51: down, filled, 55% on W, 31% on Se, 14% on Be", "1.96: down, empty, 65% on W, 35% on Se"], "r²SCAN+rVV10 with spin–orbit coupling": ["0.07: filled", "0.14: filled", "0.18: filled", "1.01: filled", "1.25: empty"]}, "charge_correction_eV": 0.74, "nearest_atoms": ["Be 0.00 0.00 1.87", "Se -1.73 -1.00 2.20", "Se 0.33 2.17 1.72", "Se 2.05 -0.80 1.72", "W 0.68 0.39 -0.20", "W -3.00 0.17 0.17", "W -1.35 -2.68 0.17", "Se -1.24 -0.72 -1.42", "Se -2.97 2.11 1.74", "Se 0.35 -3.63 1.74", "W -1.34 3.05 0.03", "W 1.97 -2.69 0.03"], "next_states_found": [{"higher_by_eV": {"HSE06": 0.01}, "net_spin_μB": 1, "structure": "One Be lies 0.11 Å beyond the sheet's outer plane of atoms, bridging two atoms, with 3 Se at 1.96 and 2.33 (×2) Å and 3 W at 2.20 and 3.04 (×2) Å. Of the host's atoms, these have drawn together: W–W from 3.29 to 2.89 Å. Of the host's atoms, these have drawn apart: Se–W from 2.52 to 3.82 Å. The sheet bends by 0.1 Å across the cell."}, {"higher_by_eV": {"HSE06": 0.54}, "net_spin_μB": 3, "structure": "One Be lies 0.13 Å beyond the sheet's outer plane of atoms, in a hollow, with 3 Se at 2.07 Å and 3 W at 2.55 Å."}]}], "lowest_neutral_shapes_of_the_search": [{"method": "r²SCAN+rVV10, roughly, in the small cell", "above_the_lowest_eV": 0.0, "net_spin_μB": 0, "structure": "One Be lies 0.20 Å beyond the sheet's outer plane of atoms, in a hollow, with 3 Se at 2.00 and 2.24 (×2) Å and 1 W at 2.22 Å. Of the host's atoms, these have drawn apart: Se–W from 2.53 to 3.65 Å."}, {"method": "r²SCAN+rVV10, roughly, in the small cell", "above_the_lowest_eV": 0.03, "net_spin_μB": 0, "structure": "One Be lies 0.79 Å beyond the sheet's outer plane of atoms, in line with a site of W along the normal, with 3 Se at 2.12 Å and 1 W at 2.44 Å."}, {"method": "r²SCAN+rVV10, roughly, in the small cell", "above_the_lowest_eV": 0.09, "net_spin_μB": 0, "structure": "One Be lies 1.57 Å from the sheet's middle plane, with 3 Se at 2.03, 2.13 and 2.34 Å and 3 W at 2.33, 2.48 and 2.86 Å. Of the host's atoms, these have drawn apart: Se–W from 2.53 to 3.52 Å."}, {"method": "r²SCAN+rVV10, roughly, in the small cell", "above_the_lowest_eV": 0.56, "net_spin_μB": 0, "structure": "One Be lies 1.30 Å beyond the sheet's outer plane of atoms, in a hollow, with 3 Se at 2.29 Å."}], "run_times": ["r²SCAN+rVV10 single point in our DFT code (48 atoms): 18 s on 4 vCPUs (AMD EPYC).", "r²SCAN+rVV10 rough relaxations of the search, up to eight in turn, in our DFT code, 17 runs (49 atoms): 191 to 2,121 s each on 4 vCPUs (AMD EPYC 9755).", "relaxations with a learned potential, and not DFT (49 atoms): 3 s on one shared H100.", "r²SCAN+rVV10 single point in our DFT code, 7 runs (108 to 109 atoms): 36 to 222 s each on 16 vCPUs (AMD EPYC, AMD EPYC 9755, Intel Xeon Platinum 8488C).", "r²SCAN+rVV10 relaxation in our DFT code, 17 runs (109 atoms): 114 to 686 s each on 16 vCPUs (AMD EPYC 9755, Intel Xeon 6975P-C).", "HSE06 single point in our DFT code (108 atoms): 14 s on one H200.", "HSE06 relaxation in our DFT code, 18 runs (109 atoms): 12 to 39 s each on one H100.", "HSE06 search for a lower electronic state in our DFT code, 6 runs (109 atoms): 45 to 66 s each on one H100.", "r²SCAN+rVV10 search for a lower electronic state in our DFT code, 7 runs (109 atoms): 343 to 828 s each on 16 vCPUs (AMD EPYC 9755).", "screened hybrid single point in our DFT code (108 atoms): 24 s on one H100.", "screened hybrid single point with a search for a lower electronic state in our DFT code, 5 runs (109 atoms): 42 to 112 s each on one H100.", "rev-vdW-DF2 single point in our DFT code (108 atoms): 27 s on 16 vCPUs (AMD EPYC).", "rev-vdW-DF2 relaxation with a search for a lower electronic state in our DFT code, 5 runs (109 atoms): 89 to 397 s each on 16 vCPUs (AMD EPYC 9755, Intel Xeon 6975P-C).", "r²SCAN+rVV10 spin–orbit single point in our DFT code (108 atoms): 14 s on one H100.", "r²SCAN+rVV10 spin–orbit single point with a search for a lower electronic state in our DFT code, 5 runs (109 atoms): 23 to 49 s each on one H100."]}